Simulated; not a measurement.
{"formula": "PaSBr3", "space_group": "C2/m", "property": "Bader charges", "method": {"name": "r²SCAN+rVV10, with Bader's analysis of the density", "program": "our DFT code", "known_error": "In our tests on over 100 crystals, our DFT code's and VASP's mean charges of an element differed by 0.01 e in the median, and by about 0.3 e at most, in perchlorates, where our DFT code's match a calculation with all the electrons."}, "notes": ["A Bader charge is not an oxidation state: in a salt it's usually smaller, and in an alloy it also counts how the atoms share the space.", "Our own script averages the atoms' charges, and gives any maximum of the density on a bond between two like atoms of a non-metal or metalloid to those atoms.", "The values leave out spin–orbit coupling.", "The remaining notes are on the crystal's structure and ground state.", "Few compounds of Pa have been made, so a missing competing phase is likelier than usual.", "Where empty 5f levels set the gap, that in r²SCAN+rVV10 can be far narrower than a hybrid functional's, and we haven't tested it against measurement.", "With spin–orbit coupling a gap in r²SCAN+rVV10 is usually too narrow, so it needn't be nearer the real one than the gap without."], "caution": "The crystal's structure or ground state is in some doubt; see the notes after the results.", "structure": {"cell": {"a": 10.889, "b": 8.76, "c": 8.654, "beta": 133.48}, "sites": [["Pa", "4i", 0.1525, 0, 0.4438], ["S", "4i", 0.1664, 0, 0.7494], ["Br", "4i", 0.2318, 0, 0.2111], ["Br", "8j", 0.0471, 0.3038, 0.2696]], "relaxed_in": "r²SCAN+rVV10", "starting_structure": "a calculated one from the Alexandria database"}, "values": {"mean_charges_e": {"Pa": 2.38, "S": -0.83, "Br": -0.52}, "mean_basin_volumes_Å3": {"Pa": 19.0, "S": 30.3, "Br": 33.5}}, "ground_state": {"method": "r²SCAN+rVV10", "program": "our DFT code", "energy_above_hull_meV_per_atom": 39, "magnetic_order": "none"}, "notes_on_the_results": {"notes": ["The remaining notes are on the crystal's structure and ground state.", "The crystal's relaxation moved far from the starting structure."]}, "run_times": {"this_property": ["Our DFT code, r²SCAN+rVV10 single point with Bader charges (10 atoms, 144 k-points): 28 s on 16 vCPUs (Intel Xeon)."]}}